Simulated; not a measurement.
{"film": "amorphous In–Ga–Zn oxide (In:Ga:Zn = 5:1:6)", "defect": "one added H", "method": "Plane-wave PAW DFT in VASP 6.6.1, with the potentials In_d, Ga_d_GW, Zn, O and H, at 450 eV, in a periodic amorphous cell of about 72 metal atoms, made self-consistent at the one k-point (¼, ¼, ¼). Each run begins with a rough one in PBEsol, which in a charged cell gives a BRMIX warning, as it starts from neutral atoms. Every run is a single point at a structure that r²SCAN relaxed in our DFT code, in a cell that a learned potential had quenched. A defect's structure is a minimum from a search about one site. It needn't be the lowest there, nor its charge the stable one. The cell has one defect for about 100 O, and a uniform background cancels any charge. Its O are matched to the perfect film's by the least movement, which also names any vacant site, and a distance from the defect is from the nearest of that site and its H. r²SCAN and LAK are meta-GGAs, and HSE06 is a screened hybrid. A shift is a core electron's binding energy, as XPS sees it, less its element's mean in the perfect cell. An initial-state shift has no hole, and is that of the depth of r²SCAN's 1s level, for the metals too. A shift with the hole comes from the cost in total energy of taking an electron from one atom's O 1s, In 3d, Ga 2p or Zn 2p shell and out of the cell, while the valence electrons relax, without spin, and the atoms and the other core electrons are held. That cost less the 1s level's depth is set against its mean over eight O, or two atoms of that metal, drawn at random from the perfect cell, and the difference is added to the initial-state shift. A defect's cell is aligned with the perfect one on the levels of the half of the atoms that lie furthest from the defect. The atoms described are any hydroxyl's O, the nearest metal to any H on metal and, where electrons are trapped, the nearby metal or pair of metals whose spheres gain most s electrons in r²SCAN. Beside an H, those must also match the metals that hold the electrons in our DFT code. If that leaves no O or no metal, the most changed one is added, which is that within 4 Å whose 1s level the defect moves most, up or down. In, Ga and Zn count as bonded to O within 2.65, 2.35 and 2.5 Å, and to H within 2.45, 2.2 and 2.25, and H to O within 1.3.", "film's_making": "The film is modelled by 7 cubic, periodic and stoichiometric cells of 162 atoms, with no surface and no hydrogen of their own. A learned potential cooled each from a melt, at 10 K/ps from 1,900 to 700 K, at no pressure. 1 more of this film's cells was dropped for beginning to crystallise. r²SCAN relaxed the cells to zero pressure, though a cube keeps a shear stress of about 1 GPa, and aged them: it put a vacancy (neutral, and +2) or a proton at each O, or a hydride beside each metal atom, relaxed, undid that and relaxed again, and kept any form that was over 0.04 eV lower with no O–O or metal–metal bond. A wider search can still find lower ones. A sputtered or ALD film isn't made so, and its structure may differ.", "known_errors": "An initial-state shift can have the wrong sign beside a defect: in our first 450 or so defects, r²SCAN's hole added 0.4 to 1.0 eV at a hydroxyl, and took 0.3 to 1.0 eV from a metal with trapped electrons, 0.2 ± 0.1 from a hydride's metal and 0.1 ± 0.2 from an O beside a vacancy. Beside a charged defect that was alone, with no free carriers, the shifts would be roughly 0.2 eV higher for each positive charge and lower for each negative one, which can be 100% of them, and that isn't added. The few drawn atoms leave the zero of the shifts with a hole unsure by about 0.04 eV, or 8% of a shift of 0.5 eV. In five defects' cells, a cutoff of 600 eV or four k-points moved r²SCAN's shifts by at most 0.01 eV, or 2% of their mean size. Between gases, such shifts were within about 5% of those of PySCF with all electrons, though each metal had only two or three gases. No larger cell was tried, and no second code has repeated a film.", "lab_check": "Against hydroxyls' measured O 1s shifts in eight crystalline hydroxides and oxyhydroxides, r²SCAN's were 14% (0.16 eV) off on average, mostly too small, which passes our bar of 25%. LAK's and HSE06's were 12% off. In amorphous InGaZnO₄, ZnGa₂O₄ and ZnAl₂O₄, seven separations of O 1s from a metal's line, less the same in that metal's own oxide, were 92% (0.23 eV) off in r²SCAN, which misses that bar, though the sources themselves scatter by 0.1 to 0.3 eV. The shifts of metal–metal bonds in GaSe and InSe had the right sign and were 33% too small, but are too few for a test. No shift at a vacancy or a hydride was checked.", "series": "XPS shifts: added H atoms in amorphous In–Ga–Zn oxide (In:Ga:Zn = 5:1:6)", "cell": {"name": "cell 5, site 148", "atoms_with_no_defect": "In30 Ga6 Zn36 O90", "side_Å": 12.78, "film's_density_g/cm³": 6.14}, "charge": "−1", "hydrogen_is": "H on metal", "atoms_within_4_Å_of_the_defect_or_described_below,_by_their_numbers_in_this_cell,_xyz_in_Å": "H 162: 0.00 0.00 0.00; In 26: -0.54 -1.65 0.59; Ga 30: -1.09 0.33 -1.93; O 152: -0.83 -1.52 -1.76; O 133: 1.94 0.75 1.42; O 140: -1.99 1.45 -0.73; Zn 68: -1.98 1.11 1.33; Zn 56: 2.49 -1.05 0.47; O 114: -0.36 1.89 1.97; O 145: 2.15 -0.90 -1.55; O 148: -2.46 -0.81 1.18; O 147: -0.32 -1.05 2.68; Ga 31: 0.72 0.46 2.82; O 95: 0.27 1.53 -2.53; O 130: 1.38 -2.64 0.59; Ga 33: 0.91 -2.15 -2.11; Zn 42: 1.23 2.80 1.07; In 3: 2.39 1.20 -1.88; Zn 67: -0.95 3.02 -1.45; O 132: -1.40 -3.57 0.66; O 124: 0.41 3.88 -0.43", "about_this_form": ["This form came from a search for H on metal, which usually isn't the lowest at this charge: in r²SCAN a hydroxyl beside a metal–metal bond is often lower."], "atoms": [{"line": "O 1s of atom 152", "is": "the most changed O within 4 Å", "neighbours_(and_how_many_O_each_metal_has)": "Ga at 1.88 Å (4 O), Ga at 1.88 Å (4 O), In at 2.37 Å (5 O), In at 2.48 Å (6 O)", "from_the_defect_Å": 2.46, "in_the_perfect_film": "Ga at 1.85 Å (4 O), Ga at 1.90 Å (4 O), In at 2.14 Å (5 O)", "moved_from_there_Å": 0.51, "initial-state_shift_in_r²SCAN_eV": 0.55, "of_which_the_change_from_the_perfect_film_eV": -0.33, "shift_with_the_hole_eV": {"r²SCAN": 0.66, "LAK": 0.71, "HSE06": 0.68}}, {"line": "In 3d of atom 26", "is": "the nearest metal to an H on metal", "neighbours": "O at 2.11, 2.16, 2.18, 2.18 and 2.37 Å; H at 1.83 Å; nearest metal Zn at 3.09 Å", "from_the_defect_Å": 1.83, "in_the_perfect_film": "O at 2.07, 2.11, 2.12, 2.12 and 2.14 Å; nearest metal Zn at 3.13 Å", "moved_from_there_Å": 0.21, "initial-state_shift_in_r²SCAN_eV": -0.03, "of_which_the_change_from_the_perfect_film_eV": -0.23, "shift_with_the_hole_eV": {"r²SCAN": -0.16, "LAK": -0.16, "HSE06": -0.17}}], "other_atoms_within_4_Å": {"columns": "the atom (and its neighbours), its distance from the defect in Å, its initial-state shift in r²SCAN, and the change in that from the perfect film, in eV", "rows": ["Ga 30 (4 O) 2.24 0.38 -0.01", "O 133 (InGaZn2) 2.51 0.02 -0.11", "O 140 (InGaZn2) 2.57 0.40 -0.09", "Zn 68 (4 O) 2.63 -0.12 -0.04", "Zn 56 (4 O) 2.74 0.24 0.05", "O 114 (GaZn3) 2.75 -0.30 -0.05", "O 145 (InGaZn) 2.80 0.35 0.07", "O 148 (In2Zn2) 2.85 0.20 -0.02", "O 147 (InGaZn2) 2.90 -0.02 -0.21", "Ga 31 (5 O) 2.95 -0.38 -0.05", "O 95 (InGaZn2) 2.96 0.92 0.03", "O 130 (In2Zn) 3.04 -0.12 -0.18", "Ga 33 (4 O) 3.14 0.43 0.04", "Zn 42 (5 O) 3.24 0.10 -0.02", "In 3 (5 O) 3.27 0.39 0.08", "Zn 67 (4 O) 3.48 0.91 0.01", "O 132 (In2Ga) 3.90 0.22 -0.07", "O 124 (Zn4) 3.93 0.65 -0.01"]}, "initial-state_shifts_in_r²SCAN_of_the_cell's_90_O": {"mean_change_from_the_perfect_film_of_the_11_within_4_Å_eV": -0.09, "greatest_eV": {"here": 0.92, "at_the_same_sites_in_the_perfect_film": 0.98}, "number_over_+0.8_eV": {"here": 2, "at_the_same_sites_in_the_perfect_film": 3}}, "rough_addition_to_the_shifts_beside_the_defect_if_it_were_alone,_with_no_background_or_free_carriers,_as_a_point_charge_in_the_film's_calculated_static_permittivity_eV": -0.19, "mean_seconds_for_one_hole_on_16_vCPUs,_with_the_last_two_starting_from_r²SCAN's_orbitals": {"the start in PBEsol": 190, "r²SCAN": 333, "LAK": 424, "HSE06": 2158}, "run_times": ["r²SCAN ground state, with core levels and field gradients, in VASP, 2 runs (162 to 163 atoms): 504 to 630 s each on 16 vCPUs (Intel Xeon).", "single points with a core hole in r²SCAN, then LAK, then HSE06, in VASP, 2 runs (163 atoms): 2,750 to 3,459 s each on 16 vCPUs (AMD EPYC, Intel Xeon).", "LAK ground state, with core levels and field gradients, in VASP (163 atoms): 624 s on 16 vCPUs (Intel Xeon).", "HSE06 ground state, with core levels and field gradients, in VASP (163 atoms): 3,312 s on 16 vCPUs (AMD EPYC)."]}